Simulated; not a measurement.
{"formula": "Ca2Al2O5", "space_group": "Ima2", "property": "spin–orbit splittings at the band edges", "method": {"name": "r²SCAN with spin–orbit coupling", "program": "dft", "known_error": "In our tests on 11 semiconductors with no atom heavier than tellurium, r²SCAN's split-off energies were typically 5% under the measured ones (in Carrier and Wei, arXiv:cond-mat/0403409), while its gaps are usually too narrow, and its spin splittings have had only one test against measurement (Sakano et al., arXiv:1205.3005)."}, "notes": ["The bands, and so the gap, were made self-consistent with spin–orbit coupling, with no atom moved.", "The remaining notes are on the crystal's structure and ground state.", "The measured crystal that matches it was made under high pressure, and may be only metastable at normal pressure.", "The gap in r²SCAN is typically 20 to 30% too narrow, by our tests."], "values": {"r²SCAN_gap_without_the_coupling_eV": 4.34, "r²SCAN_gap_with_the_coupling_eV": 4.34, "valence_top_at": "Γ", "conduction_bottom_at": "Γ", "valence_spin_splitting_meV": 0, "valence_spin_splitting_coefficient_α_eV_Å": "under 0.05", "conduction_spin_splitting_meV": 0, "conduction_spin_splitting_coefficient_α_eV_Å": "under 0.05"}, "structure": {"cell": {"a": 14.376, "b": 5.403, "c": 5.227}, "sites": [["Ca", "8c", 0.1073, 0.0245, 0], ["Al", "4a", 0, 0, 0.4937], ["Al", "4b", 0.25, 0.5745, 0.043], ["O", "4b", 0.25, 0.6364, 0.3795], ["O", "8c", 0.0103, 0.7477, 0.2448], ["O", "8c", 0.1412, 0.0561, 0.4794]], "relaxed_in": "r²SCAN", "starting_structure": "a measured one from the Crystallography Open Database"}, "ground_state": {"method": "r²SCAN", "program": "dft", "energy_above_hull_meV_per_atom": 0, "magnetic_order": "none"}, "notes_on_the_results": {"notes": ["Without the coupling, neither edge is a threefold level that lies clear of the other bands, so no split-off energy is given.", "Spins at the valence edge: the band's two branches lie within 1 meV of each other. Near Γ they have no splitting that is linear in k, or one with a coefficient under 0.05 eV Å.", "Spins at the conduction edge: the band's two branches lie within 1 meV of each other. Near Γ they have no splitting that is linear in k, or one with a coefficient under 0.05 eV Å."]}, "run_times": {"this_property": ["r²SCAN+SOC single point with band energies (18 atoms, 72 k-points, with a search for the band edges): 2.5 min on 16 vCPUs (Intel Xeon)."]}}